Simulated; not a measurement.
{"formula": "V3Ge", "space_group": "Pm-3n", "property": "core-level shift in X-ray photoemission", "of": {"line": "V 2p", "reference": "vanadium, in space group 229"}, "method": {"name": "r²SCAN without spin–orbit coupling, with a core electron lifted to the Fermi level on one atom in a supercell of 32 atoms, and the valence electrons relaxed (ΔSCF). Our own script subtracts the reference crystal's result", "program": "VASP 6.6.1", "known_error": "Our only tests on magnets were ten lines of Fe, Co, Ni, NiO, Co₃Sn₂S₂, CuBi₂O₄ and VN (to which r²SCAN gives moments), of which divalent Cu's lay 1.5 eV below the measured one, and the others from 0.7 below to 0.4 above, while in ionic oxides without moments most lines were about 1 eV too high."}, "notes": ["A positive shift is a higher binding energy than the reference's. The initial-state part is from the level's depth in the ground state, and the screening part is positive where the hole is screened less well than in the reference. Satellites, vibrations and surfaces are left out.", "The level's depth is from the crystal's own cell, and the screening part from two runs of the supercell with the same settings, with the hole and without. There the hole's atom is a species of its own, and the others may have softer PAW files.", "The reference was calculated at its measured structure."], "caution": "The crystal's structure or ground state is in some doubt; see the notes after the results.", "structure": {"cell": {"a": 4.736}, "sites": [["V", "6c", 0.25, 0, 0.5], ["Ge", "2a", 0, 0, 0]], "relaxed_in": "r²SCAN", "starting_structure": "a measured one from the Crystallography Open Database"}, "values": {"binding_energy_from_the_fermi_level_eV": 512.17, "binding_energy_shift_eV": 0.07, "initial_state_part_eV": 0.03, "screening_part_eV": 0.04, "counted_from": "the Fermi level", "reference_counted_from": "the Fermi level"}, "ground_state": {"method": "r²SCAN", "program": "our DFT code", "energy_above_hull_meV_per_atom": 0, "magnetic_order": "ferromagnetic", "kind_of_order_is_decided_in_this_method": false}, "notes_on_the_results": {"notes": ["The spins were started in the crystal's ferromagnetic order. The reference, vanadium, is calculated with no moments allowed, so any shift includes what the moments themselves do.", "The remaining notes are on the crystal's structure and ground state.", "The magnetic order is undecided, since the lowest states are too close to rank with confidence. DFT often gives a metal weak moments that the real one lacks, so this one's may not be real."]}, "run_times": {"this_property": ["VASP, r²SCAN ground state with its core levels, 2 runs: 14 s (1 atom, 25×25×25 k-mesh) and 1.9 min (8 atoms, 864 k-points, spin-polarised) on 16 vCPUs (AMD EPYC).", "VASP, r²SCAN ΔSCF core-level binding energy from a ground state and a core-hole run, 2 runs (4×4×4 k-mesh): 2.9 min (27 atoms) and 17 min (32 atoms, spin-polarised) on 16 vCPUs.", "Together these used 5.9 vCPU-hours.", "Its runs, timed or not, include those on its reference."]}}